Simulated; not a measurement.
{"formula": "HfZrO4", "space_group": "P2_1/c", "property": "phonon spectrum", "method": {"name": "harmonic phonons by finite displacements in r²SCAN", "program": "The DFT code for the forces and phonopy 4.13 for the interpolation, with our own scripts for the force constants and sums", "known_error": "In our tests of r²SCAN on insulators without moments, the highest optical frequency at Γ, without any longitudinal shift, was typically 1.3% from the measured one (91 crystals) and the entropy at 298 K 1.2% (62), with nine in ten within about 6 and 4%, but one soft polar mode was 30% too low."}, "notes": ["The force constants are from frozen waves at 10 distinct wavevectors, on a superlattice that is at least 11 Å across.", "The LO–TO splitting is from Born charges and ε∞ found by perturbation theory with r²SCAN.", "The sums over the modes are given whether or not the crystal survives to each temperature, and leave out anharmonicity and thermal expansion.", "An instability between the calculated wavevectors could be missed, as could a weak one to a uniform strain.", "The Debye temperature is that of a Debye spectrum with the same mean frequency, and can lie far from the usual one, which rests on the sound waves.", "The dispersion's lines are in the reciprocal axes of the conventional cell, and run from Γ up to the wave that doubles the primitive cell. A point with * is interpolated, which is least sure for the lowest branches, and can make a real mode imaginary. At ζ = 0 the longitudinal modes have their shift for that direction.", "Wavevectors q are in the reciprocal axes of the conventional cell.", "The values leave out spin–orbit coupling.", "The remaining notes are on the crystal's structure and ground state.", "The gap in r²SCAN is typically 20 to 30% too narrow, by our tests."], "caution": "The crystal's structure or ground state is in some doubt; see the notes after the results.", "structure": {"cell": {"a": 5.834, "b": 4.853, "c": 5.833, "beta": 112.55}, "sites": [["Hf", "2a", 0, 0, 0], ["Zr", "2d", 0.5, 0, 0.5], ["O", "4e", 0.151, 0.1963, 0.3452], ["O", "4e", 0.3456, 0.6929, 0.6507]], "relaxed_in": "r²SCAN", "starting_structure": "a calculated one from the Materials Project"}, "values": {"has_imaginary_modes": false, "highest_frequency_cm-1": 790, "optical_frequencies_at_gamma_cm-1": [92, 93, 106, 123, 125, 128, 207, 208, 220, 221, 254, 259, 268, 291, 291, 319, 322, 391, 408, 408, 412, 449, 451, 468, 469, 508, 511, 555, 555, 614, 667, 668, 790], "frequencies_at_zone_boundary_cm-1": {"q = (1/2, 1/2, 1/2)": [57, 57, 87, 87, 93, 93, 127, 127, 206, 206, 222, 222, 271, 271, 292, 292, 306, 306, 332, 332, 352, 352, 410, 410, 463, 463, 471, 471, 510, 510, 555, 555, 667, 667, 764, 764], "q = (0, 1/2, 0)": [71, 71, 89, 89, 142, 142, 174, 174, 199, 199, 222, 222, 238, 238, 239, 239, 304, 304, 352, 352, 361, 361, 452, 452, 464, 464, 489, 489, 495, 495, 541, 541, 693, 693, 764, 764], "q = (1/2, 0, 0)": [77, 84, 99, 109, 152, 154, 169, 188, 196, 200, 208, 227, 238, 247, 257, 259, 265, 290, 339, 355, 402, 408, 414, 418, 471, 474, 483, 488, 506, 506, 582, 594, 676, 705, 733, 747], "q = (0, 1/2, 1/2)": [84, 84, 104, 104, 145, 145, 179, 179, 199, 199, 236, 236, 242, 242, 270, 270, 299, 299, 326, 326, 407, 407, 412, 412, 465, 465, 476, 476, 513, 513, 520, 520, 716, 716, 731, 731], "q = (0, 0, 1/2)": [85, 85, 93, 93, 160, 160, 171, 171, 207, 207, 230, 230, 243, 243, 256, 256, 268, 268, 347, 347, 402, 402, 418, 418, 476, 476, 482, 482, 506, 506, 589, 589, 691, 691, 740, 740], "q = (1/2, 0, 1/2)": [89, 89, 94, 94, 139, 139, 170, 170, 197, 197, 236, 236, 269, 269, 279, 279, 298, 298, 352, 352, 360, 360, 405, 405, 464, 464, 495, 495, 537, 537, 562, 562, 683, 683, 764, 764], "q = (1/2, 1/2, 0)": [90, 90, 91, 91, 153, 153, 168, 168, 214, 214, 240, 240, 248, 248, 260, 260, 310, 310, 312, 312, 401, 401, 419, 419, 465, 465, 478, 478, 506, 506, 525, 525, 720, 720, 727, 727]}, "dispersion_cm-1": {"(ζ, 0, 0)": {"ζ = 0": [0, 0, 0, 92, 93, 106, 123, 125, 128, 207, 217, 220, 221, 254, 260, 291, 291, 312, 322, 391, 408, 408, 412, 422, 449, 468, 469, 508, 511, 555, 555, 614, 667, 668, 711, 790], "ζ = 1/4*": [52, 57, 101, 109, 110, 130, 138, 141, 148, 210, 220, 229, 237, 246, 250, 282, 293, 297, 314, 379, 402, 409, 422, 428, 456, 467, 468, 498, 504, 536, 566, 606, 676, 695, 707, 776], "ζ = 1/2": [77, 84, 99, 109, 152, 154, 169, 188, 196, 200, 208, 227, 238, 247, 257, 259, 265, 290, 339, 355, 402, 408, 414, 418, 471, 474, 483, 488, 506, 506, 582, 594, 676, 705, 733, 747]}, "(0, ζ, 0)": {"ζ = 0": [0, 0, 0, 92, 93, 106, 123, 125, 128, 208, 219, 221, 250, 259, 267, 291, 291, 316, 319, 339, 391, 408, 409, 412, 451, 468, 469, 508, 511, 555, 555, 614, 667, 668, 738, 790], "ζ = 1/4*": [60, 80, 80, 94, 100, 105, 146, 153, 157, 219, 219, 222, 244, 245, 262, 262, 294, 316, 322, 345, 377, 393, 428, 429, 461, 469, 480, 500, 504, 524, 526, 598, 681, 681, 740, 785], "ζ = 1/2": [71, 71, 89, 89, 142, 142, 174, 174, 199, 199, 222, 222, 238, 238, 239, 239, 304, 304, 352, 352, 361, 361, 452, 452, 464, 464, 489, 489, 495, 495, 541, 541, 693, 693, 764, 764]}, "(0, 0, ζ)": {"ζ = 0": [0, 0, 0, 92, 93, 106, 123, 125, 128, 207, 215, 220, 222, 254, 259, 291, 291, 315, 322, 391, 402, 408, 412, 429, 449, 468, 469, 508, 511, 555, 555, 614, 667, 668, 711, 790], "ζ = 1/4*": [53, 60, 97, 105, 109, 136, 139, 148, 151, 210, 220, 227, 238, 247, 248, 282, 294, 301, 310, 379, 402, 406, 424, 429, 452, 468, 472, 497, 504, 538, 567, 606, 676, 693, 706, 777], "ζ = 1/2": [85, 85, 93, 93, 160, 160, 171, 171, 207, 207, 230, 230, 243, 243, 256, 256, 268, 268, 347, 347, 402, 402, 418, 418, 476, 476, 482, 482, 506, 506, 589, 589, 691, 691, 740, 740]}}, "density_of_states": {"bin_width_cm-1": 40, "percent_of_modes": [0, 4, 8, 7, 6, 8, 11, 7, 4, 4, 8, 7, 9, 4, 2, 0, 2, 4, 4, 2]}, "mean_frequency_cm-1": 350, "mean_frequency_by_element_cm-1": {"Hf": 153, "Zr": 217, "O": 433}, "debye_temperature_of_the_mean_frequency_K": 672, "widest_gap_cm-1": 53, "branch_groups": [{"branches": 32, "range_cm-1": [0, 614], "kinetic_energy_percent": {"O": 63, "Hf": 19, "Zr": 18}}, {"branches": 4, "range_cm-1": [667, 790], "kinetic_energy_percent": {"O": 97}}], "zero_point_energy_meV_per_atom": 65.2, "vibrational_free_energy_meV_per_atom": {"50 K": 65, "100 K": 63, "200 K": 54, "298 K": 38, "600 K": -49, "1000 K": -221}, "vibrational_entropy_J_per_K_mol_atoms": {"50 K": 1.3, "100 K": 4.8, "200 K": 12.8, "298 K": 19.7, "600 K": 34.7, "1000 K": 46.9}, "isochoric_heat_capacity_J_per_K_mol_atoms": {"50 K": 2.9, "100 K": 7.8, "200 K": 15.3, "298 K": 19.3, "600 K": 23.2, "1000 K": 24.3}, "isochoric_specific_heat_at_298_K_J_per_g_K": 0.346, "mean_on_site_force_constant_N_per_m": {"Hf": 340, "Zr": 323, "O": 204}, "rms_displacement_along_one_axis_at_298_K_Å": {"Hf": 0.061, "Zr": 0.064, "O": 0.076}, "rms_displacement_along_one_axis_at_0_K_Å": {"Hf": 0.028, "Zr": 0.034, "O": 0.055}, "rms_displacement_by_axis_at_298_K_Å": {"Hf": {"a": 0.061, "b": 0.065, "c": 0.061}, "Zr": {"a": 0.064, "b": 0.068, "c": 0.064}, "O": {"a": 0.076, "b": 0.08, "c": 0.076}}}, "ground_state": {"method": "r²SCAN", "program": "dft", "energy_above_hull_meV_per_atom": 52, "magnetic_order": "none"}, "notes_on_the_results": {"notes": ["The optical frequencies at Γ are without the shift of the longitudinal modes, which takes none above the highest.", "The zone's boundary is listed only where a wave doubles the cell. The softest mode there has 65% of its kinetic energy on Hf and 29% on Zr.", "The remaining notes are on the crystal's structure and ground state.", "Another structure of this formula, one from the Materials Project in space group I4_1md, lies 14 meV per atom below the crystal."]}, "run_times": {"this_property": ["r²SCAN single point, 92 runs: from 9 s (12 atoms, 64 k-points) to 61 s (24 atoms, 32 k-points) on 4 vCPUs (AMD EPYC), summing to 53 min.", "r²SCAN single point, 36 runs (48 atoms, 16 k-points): 23 to 41 s each on 16 vCPUs (AMD EPYC), summing to 19 min.", "r²SCAN DFPT permittivity and Born charges with their ground state (12 atoms, 64 k-points, further k-points of its own for the field's response): 25 s on 4 vCPUs (AMD EPYC 9R45).", "phonopy, phonon spectrum and thermal properties from given force constants (12 atoms): 4 s on 4 vCPUs (AMD EPYC).", "phonopy, phonon density of states from given force constants (12 atoms): 3 s on 4 vCPUs (AMD EPYC).", "phonopy, phonon dispersion from given force constants (12 atoms): 2 s on 4 vCPUs (AMD EPYC).", "Together these used 8.5 vCPU-hours."]}}